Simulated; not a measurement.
{"formula": "GaAlN2", "space_group": "P-4m2", "property": "phonon spectrum", "method": {"name": "harmonic phonons by finite displacements in r²SCAN", "program": "The DFT code for the forces and phonopy 4.13 for the dynamical matrices, with our own scripts for the force constants, their interpolation and the sums", "known_error": "In our tests of r²SCAN on insulators without moments, the highest optical frequency at Γ, without any longitudinal shift, was typically 1.3% from the measured one (91 crystals) and the entropy at 298 K 1.2% (62), with nine in ten within about 6 and 4%, but one soft polar mode was 30% too low. Those tests had phonopy's usual interpolation, and not this one, which hasn't been tested against measurement. It's least sure for the softest sound waves, which it can make too stiff or too soft, and so for the displacements, above all in layers, chains or molecules."}, "notes": ["The force constants are from frozen waves at 15 distinct wavevectors, on a superlattice that is at least 15 Å across.", "The LO–TO splitting is from Born charges and ε∞ found by perturbation theory with r²SCAN.", "The optical frequencies at Γ are without the shift of the longitudinal modes.", "The sums over the modes are given whether or not the crystal survives to each temperature, and leave out anharmonicity and thermal expansion.", "An instability between the calculated wavevectors could be missed, as could a weak one to a uniform strain.", "The Debye temperature is that of a Debye spectrum with the same mean frequency, and can lie far from the usual one, which rests on the sound waves.", "The remaining notes are on the crystal's structure and ground state.", "The gap in r²SCAN is typically 20 to 30% too narrow, by our tests."], "caution": "The crystal's structure or ground state is in some doubt; see the notes after the results.", "structure": {"cell": {"a": 3.139, "c": 4.423}, "sites": [["Ga", "1a", 0, 0, 0], ["Al", "1c", 0.5, 0.5, 0.5], ["N", "2g", 0, 0.5, 0.2609]], "relaxed_in": "r²SCAN", "starting_structure": "a calculated one from the Open Quantum Materials Database"}, "values": {"has_imaginary_modes": false, "highest_frequency_cm-1": 835, "optical_frequencies_at_gamma_cm-1": [264, 264, 446, 583, 583, 628, 675, 675, 708], "highest_longitudinal_frequency_at_gamma_cm-1": 835, "frequencies_at_zone_boundary_cm-1": {"R": [146, 159, 186, 226, 430, 495, 568, 618, 635, 665, 711, 728], "X": [156, 226, 239, 276, 372, 450, 571, 654, 663, 663, 725, 748], "Z": [159, 159, 233, 239, 239, 357, 585, 585, 676, 676, 742, 822], "M": [198, 235, 235, 342, 498, 498, 606, 647, 647, 670, 697, 721], "A": [217, 271, 271, 370, 469, 469, 635, 650, 650, 671, 686, 720]}, "dispersion_cm-1": {"(ζ, 0, 0)": {"ζ = 0": [0, 0, 0, 264, 266, 446, 583, 628, 633, 675, 708, 835], "ζ = 1/8*": [52, 82, 115, 261, 295, 439, 582, 628, 641, 674, 706, 828], "ζ = 1/4": [99, 151, 207, 255, 356, 424, 577, 632, 658, 669, 701, 809], "ζ = 3/8*": [138, 203, 246, 261, 380, 433, 573, 641, 665, 668, 706, 777], "ζ = 1/2": [156, 226, 239, 276, 372, 450, 571, 654, 663, 663, 725, 748]}, "(ζ, ζ, 0)": {"ζ = 0": [0, 0, 0, 264, 266, 446, 583, 628, 633, 675, 708, 835], "ζ = 1/8*": [104, 105, 141, 288, 298, 433, 591, 629, 641, 677, 703, 821], "ζ = 1/4": [177, 182, 228, 356, 358, 417, 603, 633, 653, 675, 696, 795], "ζ = 3/8*": [202, 222, 240, 348, 452, 469, 608, 643, 647, 672, 698, 750], "ζ = 1/2": [198, 235, 235, 342, 498, 498, 606, 647, 647, 670, 697, 721]}, "(0, 0, ζ)": {"ζ = 0": [0, 0, 0, 264, 264, 457, 583, 583, 675, 675, 708, 835], "ζ = 1/8*": [54, 54, 72, 261, 261, 446, 584, 584, 676, 676, 714, 832], "ζ = 1/4*": [103, 103, 142, 255, 255, 416, 586, 586, 676, 676, 726, 826], "ζ = 3/8*": [142, 142, 203, 245, 245, 379, 586, 586, 676, 676, 737, 823], "ζ = 1/2": [159, 159, 233, 239, 239, 357, 585, 585, 676, 676, 742, 822]}}, "density_of_states": {"bin_width_cm-1": 50, "percent_of_modes": [0, 1, 3, 9, 12, 4, 3, 6, 7, 4, 0, 7, 12, 17, 10, 4, 1]}, "mean_frequency_cm-1": 476, "mean_frequency_by_element_cm-1": {"Ga": 244, "Al": 436, "N": 613}, "debye_temperature_of_the_mean_frequency_K": 914, "widest_gap_cm-1": 70, "branch_groups": [{"branches": 6, "range_cm-1": [0, 498], "kinetic_energy_percent": {"Ga": 47, "Al": 37, "N": 15}}, {"branches": 6, "range_cm-1": [568, 835], "kinetic_energy_percent": {"N": 85, "Al": 13}}], "zero_point_energy_meV_per_atom": 88.6, "vibrational_free_energy_meV_per_atom": {"50 K": 89, "100 K": 88, "200 K": 83, "298 K": 73, "600 K": 10, "1000 K": -126}, "vibrational_entropy_J_per_K_mol_atoms": {"50 K": 0.3, "100 K": 2.1, "200 K": 7.4, "298 K": 12.9, "600 K": 26.5, "1000 K": 38.3}, "isochoric_heat_capacity_J_per_K_mol_atoms": {"50 K": 1.1, "100 K": 4.6, "200 K": 11.3, "298 K": 16.2, "600 K": 22.0, "1000 K": 23.8}, "isochoric_specific_heat_at_298_K_J_per_g_K": 0.518, "mean_on_site_force_constant_N_per_m": {"Ga": 308, "Al": 347, "N": 328}, "rms_displacement_along_one_axis_at_298_K_Å": {"Ga": 0.056, "Al": 0.056, "N": 0.06}, "rms_displacement_along_one_axis_at_0_K_Å": {"Ga": 0.035, "Al": 0.042, "N": 0.048}, "rms_displacement_by_axis_at_298_K_Å": {"Ga": {"c": 0.056, "perpendicular to c": 0.056}, "Al": {"c": 0.057, "perpendicular to c": 0.056}, "N": {"c": 0.06, "perpendicular to c": 0.06}}}, "ground_state": {"method": "r²SCAN", "program": "dft", "energy_above_hull_meV_per_atom": 16, "magnetic_order": "none"}, "notes_on_the_results": {"notes": ["For the interpolation, each force constant, apart from the dipoles' part, which is summed by Ewald's method, is shared among its pair's periodic images, with weights that fall as the seventh power of their distance, and the shares are then adjusted to meet Born and Huang's conditions of rotational invariance and zero stress. That leaves the modes at the superlattice's own wavevectors as they were calculated.", "The zone's boundary is listed only where a wave doubles the cell. The softest mode there has 90% of its kinetic energy on Ga and 10% on N, and moves the atoms mostly perpendicular to c. Ga moves furthest.", "The dispersion's lines are in the reciprocal axes of the conventional cell, and run from Γ up to the wave that doubles the primitive cell. A point with * is interpolated, which is least sure for the lowest branches, and can make a real mode imaginary, or an imaginary one real. At ζ = 0 the longitudinal modes have their shift for that direction.", "The remaining notes are on the crystal's structure and ground state.", "Another structure of this formula, one from the Materials Project in space group P3m1, lies 8 meV per atom below the crystal."]}, "run_times": {"this_property": ["r²SCAN single point, 21 runs: from 7 s (4 atoms, 512 k-points) to 16 s (8 atoms, 256 k-points) on 4 vCPUs (AMD EPYC), summing to 4.2 min.", "r²SCAN single point, 46 runs: from 5 s (16 atoms, 128 k-points) to 22 s (32 atoms, 64 k-points) on 16 vCPUs, summing to 9.2 min.", "r²SCAN DFPT permittivity and Born charges with their ground state (4 atoms, 192 k-points, further k-points of its own for the field's response): 10 s on 4 vCPUs (AMD EPYC).", "phonopy, phonon spectrum and thermal properties from given force constants (4 atoms): 2 s on 4 vCPUs (AMD EPYC).", "phonopy, phonon spectrum and thermal properties from given force constants (4 atoms): 3 s on 1 vCPU (Intel Xeon).", "phonopy, phonon density of states from given force constants (4 atoms): 1 s on 1 vCPU (Intel Xeon).", "phonopy, phonon dispersion from given force constants (4 atoms): 1 s on 1 vCPU (Intel Xeon).", "Together these used 2.7 vCPU-hours."]}}